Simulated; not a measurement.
{"formula": "Sc2WFe3", "space_group": "P6_3/mmc", "property": "optical response and colour of a metal", "method": {"name": "r²SCAN", "program": "dft", "known_error": "In our tests on 21 metals, its reflectance near 633 nm missed the measured one by 4 percentage points in the median, but by 19 to 28 in copper, TiN and AuAl₂, and in an earlier test by 38 in VN."}, "notes": ["The spectrum is that of independent particles, without local fields or spin–orbit coupling. The free electrons' damping isn't calculated, but taken as 0.1 eV. The transitions between bands are smeared by 0.1 eV, and their lifetimes, which would smooth peaks and dips, are left out.", "A reflectance is a flat surface's at normal incidence, and the colour is that of its mirror reflection in daylight. They and ε are means over polarisations. The film is free-standing and has that mean ε, and the sunlight is AM1.5G. The sphere is far smaller than the wavelength, and a value for a range is a mean over photon energy. The dip is the lowest clear local minimum from 390 to 750 nm, and its place is only rough.", "These are the figures of the magnetic order that is given, and can change much with that order. The plasma energy and colour can be far off if the moments are false.", "The lowest plasmon is taken as the first energy at which ε₁ rises through zero with an ε₂ under 2, or under 5 if that zero is sharp. The strongest peak of energy loss can lie far higher. Over 8 eV ε₁ often grazes zero, so the plasmon can be many eV wide, and another zero could have counted. Its energy hasn't been tested against measurement.", "The remaining notes are on the crystal's structure and ground state.", "r²SCAN puts the magnetic metals Cr, Fe and Co too low in energy beside many of their compounds, so one that has been made can seem unstable, most of all where that element is among its competing phases.", "r²SCAN can give a metal moments that are too large, or that the real one lacks, and can choose the wrong order."], "structure": {"cell": {"a": 5.118, "c": 8.109}, "sites": [["Sc", "4f", "1/3", "2/3", 0.0611], ["W", "2a", 0, 0, 0], ["Fe", "6h", 0.8278, 0.6556, 0.25]], "relaxed_in": "r²SCAN", "starting_structure": "a calculated one from the Alexandria database"}, "values": {"unscreened_plasma_energy_of_free_electrons_eV": 2.58, "least_unscreened_plasma_energy_over_polarisations_eV": 2.07, "polarisation_of_plasmon_and_onset": "across c", "lowest_plasmon_eV": 10.28, "interband_onset_eV": null, "reflectance_percent": {"450 nm": 48, "550 nm": 52, "633 nm": 56, "650 nm": 57}, "permittivity_at_633_nm": {"ε1": -3.4, "ε2": 20}, "dip_in_reflectance": {"wavelength_nm": 460, "reflectance_percent": 48}, "interband_ε2": {"0.5 eV": 97, "0.75 eV": 52, "1 eV": 41, "1.25 eV": 38, "1.5 eV": 27, "2 eV": 19, "3 eV": 17, "5 eV": 9.1}, "plasmonic_quality_−ε1/ε2_at_633_nm": 0.17, "colour_CIELAB": {"L*": 78, "a*": 1, "b*": 4, "C*": 4}, "sunlight_absorbed_by_an_opaque_piece_percent": 40, "daylight_through_a_10_nm_film_percent": 24, "width_of_hyperbolic_range_eV": 0.0, "absorption_of_a_small_sphere_in_water_um2_per_um3": {"400 to 700 nm": 14, "700 to 1350 nm": 4.7}, "mean_interband_ε2_from_800_to_2500_nm": 45}, "ground_state": {"method": "r²SCAN", "program": "dft", "energy_above_hull_meV_per_atom": 102, "magnetic_order": "antiferromagnetic"}, "notes_on_the_results": {"notes": ["The free electrons' plasma energy is 2.58 eV (2.8 across c and 2.1 along c). The plasmon is given for light polarised across c, where the crystal conducts best. That polarisation's ε₁ first rises through zero at 2.05 eV, but with an ε₂ of 16 that is too damped to count as a plasmon. The lowest zero that is sharp, or has little loss, is the plasmon at 10.28 eV.", "For light polarised across c, the ε₂ of the transitions between bands is already over 1 at 0.3 eV, the lowest energy that is looked at, so no onset is given. A clear window, in which it stays under 1 just above the plasmon, is looked for only where the plasmon lies under 5 eV.", "At 633 nm, by axis, ε is −0.97 + 16i across c and −8.4 + 28i along c. Depending on the polarisation, it reflects 52% across c and 65% along c, a contrast of 13 points.", "The absorption of a small sphere of it in water has no strong, clear peak between 0.5 and 5 eV, but rises to 57 μm² per μm³ by 5 eV. The sphere's plasmon needs ε₁ near −3.5 and a small ε₂.", "From 0.57 eV to 1.77 eV, ε₁ is negative for one polarisation and positive for another, and that is the widest of several such stretches. But to count as hyperbolic it has to be larger in size than ε₂ in both, and no such range is 0.05 eV wide. Within that stretch it comes nearest at 0.96 eV, where ε is −27 + 44i across c and 39 + 41i along c."]}, "run_times": {"this_property": ["r²SCAN single point with independent-particle optics (12 atoms, 600 k-points, 201 bands, k·p interpolation between the k-points, spin-polarised): 1.9 min on 16 vCPUs (AMD EPYC)."]}}